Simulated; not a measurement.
{"formula": "Rb3Ba2NpTe6", "space_group": "C2/m", "property": "orbital make-up of the electronic states", "method": {"name": "r²SCAN+rVV10, with Löwdin's projections of the states", "program": "our DFT code", "known_error": "In our tests on 61 crystals, our DFT code and VASP agreed within 0.05 eV on a centre and 1 point on a share nine times in ten, but another choice of orbitals often changes a share by 10 to 60% of itself, and typically moves a centre by 0.1 eV, or by 0.3 for an early metal's d and 0.7 for a metal's p."}, "notes": ["Our DFT code projects the states on free atoms' orbitals, made orthogonal by Löwdin's method, and our own script averages over energy, so counts and shares are approximate.", "A shell's centre is the mean energy of the middle 80% of its filled states, over all its element's atoms, and its marks are the means around their 10% and 90% points. Its count includes its share of the bonds, so a formally empty shell has one too.", "Energies are from the valence-band top, and states are counted down to −12 eV, or −17 for Rb 4p, Ba 5p, Np 6d, Te 5s and Te 5p. A shell may have gaps between its marks, so its centre is a mean and needn't be a level. Weight in a distant band can pull a mark far out, and the centre too.", "In reality the 5f states of Np are much changed by spin–orbit coupling and by correlation, which are left out, so their figures are only a rough guide.", "The shares of the highest filled and the lowest empty state are means over any states that are degenerate with them. Those within 0.3 eV can differ, since a flatter band nearby can outweigh that state.", "The rest of the states lies in shells that aren't named, such as most elements' outer s, or in no orbital, as between the atoms. Most metals' empty p shells aren't projected on, so their neighbours' counts and shares take in part of that weight.", "The empty d shell of Ba is projected on for the shares, and not for the counts.", "The d shells of Ba and Np are wide enough to take in part of the neighbours' states, so their weight in the filled states can be too high.", "These states are calculated without spin–orbit coupling, which would split Ba 5p, Rb 4p and Te 5p.", "The remaining notes are on the crystal's structure and ground state.", "A partly filled 5f shell has several states in r²SCAN, and a calculation can end in one that is up to 0.1 eV per atom above the lowest, with another gap and another ranking of the magnetic orders.", "The ground state's moments on neptunium are the spins alone, without the orbital moments that spin–orbit coupling brings. The real moments on neptunium, and their order, may be quite different, or they may vanish.", "r²SCAN+rVV10 can choose the wrong magnetic order, or give one to a crystal that really has none."], "caution": "The crystal's structure or ground state is in some doubt; see the notes after the results.", "structure": {"cell": {"a": 8.364, "b": 14.437, "c": 8.896, "beta": 108.31}, "sites": [["Rb", "2a", 0, 0, 0], ["Rb", "4g", 0, 0.323, 0], ["Ba", "4h", 0, 0.1652, 0.5], ["Np", "2d", 0, 0.5, 0.5], ["Te", "4i", 0.281, 0, 0.7165], ["Te", "8j", 0.2185, 0.3516, 0.7132]], "relaxed_in": "r²SCAN+rVV10", "starting_structure": "a calculated one from the Alexandria database"}, "values": {"filled_shells": {"Rb 4p": {"electrons_per_atom": 6.0, "centre_eV": -10.72, "lower_mark_eV": -10.9, "upper_mark_eV": -10.4}, "Ba 5p": {"electrons_per_atom": 6.0, "centre_eV": -12.53, "lower_mark_eV": -12.6, "upper_mark_eV": -12.0}, "Np 6d": {"electrons_per_atom": 2.4, "centre_eV": null, "lower_mark_eV": null, "upper_mark_eV": -1.2}, "Np 5f": {"electrons_per_atom": 4.0, "centre_eV": -0.9, "lower_mark_eV": -1.2, "upper_mark_eV": -0.2}, "Te 5s": {"electrons_per_atom": 1.8, "centre_eV": -9.43, "lower_mark_eV": -10.3, "upper_mark_eV": -9.2}, "Te 5p": {"electrons_per_atom": 4.9, "centre_eV": -1.03, "lower_mark_eV": -2.0, "upper_mark_eV": -0.3}}, "shares_within_0.3_eV_of_the_valence_band_top_percent": {"Te 5p": 81, "Np 5f": 12, "Ba 5d": 3, "the rest": 3}, "shares_within_0.3_eV_of_the_conduction_band_bottom_percent": {"Te 5p": 57, "Np 5f": 33, "Ba 5d": 4, "Te 5s": 1, "the rest": 4}, "shares_of_the_highest_filled_state_percent": {"Te 5p": 70, "Np 5f": 24, "Ba 5d": 3, "the rest": 2}, "shares_of_the_lowest_empty_state_percent": {"Te 5p": 46, "Np 5f": 42, "Ba 5d": 4, "Te 5s": 2, "the rest": 6}}, "ground_state": {"method": "r²SCAN+rVV10", "program": "our DFT code", "energy_above_hull_meV_per_atom": 77, "magnetic_order": "antiferromagnetic"}, "notes_on_the_results": {"notes": ["Part of Np 6d lies far down, among the s bands, which pull its lower mark down to −9.5 eV, and can pull its centre too, which comes out at −2.47 eV, so neither is given as a value.", "The highest energy at which Rb 4p holds most of the states is −10.61 eV, and the next band begins 0.55 eV above that. The highest energy at which Ba 5p holds most of the states is −12.36 eV, and the next band begins 1.40 eV above that.", "The remaining notes are on the crystal's structure and ground state.", "The ground state's band edges weren't searched for again with spin–orbit coupling, so its gap with that may be too wide.", "In r²SCAN+rVV10, a gap as narrow as this crystal's is often half the real one, or less."]}, "run_times": {"this_property": ["Our DFT code, r²SCAN+rVV10 single point with density of states, 2 runs (24 atoms, 48 k-points, 196-point k-mesh for the density of states, spin-polarised): 14 to 18 min each on 16 vCPUs (Intel Xeon).", "Of these, the runs added for the analysis of the shells (methods run: r²SCAN+rVV10) used 3.6 vCPU-hours.", "Of these, the runs added for the analysis of the band edges (methods run: r²SCAN+rVV10) used 4.7 vCPU-hours.", "A calculation may also rest on runs that weren't added for it."]}}